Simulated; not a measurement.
{"formula": "Sc5AuSb2", "space_group": "Pbam", "property": "magnetic ground state among collinear orders", "method": {"name": "r²SCAN", "program": "dft", "known_error": "On metals with no moment on V to Ni or in an f shell in our tests, it told rightly whether a magnet has a net moment or is an antiferromagnet in 4 of 7, gave moments to 7 of 18 that have no magnetic order, and made weak magnets' moments several times too large. Its competing phases and elements may have used any of our builds. Put on one zero, their energies agreed within 0.13 meV per atom in nine of ten, but about one magnetic run in fifty ended in another state."}, "notes": ["The moments are spins alone, and a site's is that within a sphere whose radius is about 0.4 of its atom's shortest bond.", "A label such as Sc1 counts that element's sites, in the structure's order.", "The values with spin–orbit coupling rest on a further run, with no atom moved and the spins started along c. All the others leave it out.", "The polarisation is averaged over about 0.1 eV.", "r²SCAN can give a metal moments that are too large, or that the real one lacks, and can choose the wrong order."], "caution": "Some of these results are doubtful; see the notes after them.", "values": {"magnetic_order": "ferromagnetic", "kind_of_order_is_decided_in_this_method": false, "net_moment_μB_per_formula_unit": 1.5, "magnetisation_T": 0.096, "site_moments_μB": {"Sc1": 0.44, "Sc2": 0.12, "Sc3": 0.11, "Sb": -0.03}, "spin_polarisation_at_fermi_level_percent": 24, "with_spin_orbit": {"sizes_of_spin_moments_μB": {"Sc": {"from": 0.12, "to": 0.44}}, "net_spin_moment_μB_per_formula_unit": 1.53}, "without_it_on_the_same_k_points": {"sizes_of_spin_moments_μB": {"Sc": {"from": 0.12, "to": 0.44}}, "net_spin_moment_μB_per_formula_unit": 1.5}, "list_of_orders": [{"order": "parallel spins", "energy_meV_per_magnetic_atom": 0}, {"order": "spins opposed in none of the Sc1–Sc1 pairs at 4.40 Å, all of the Sc1–Sc3 pairs at 5.56 Å and half of the Sc1–Sc1 pairs at 6.75 Å", "energy_meV_per_magnetic_atom": 0.1}, {"order": "spins opposed in none of the Sc1–Sc1 pairs at 4.40 Å and half at 6.75 Å", "energy_meV_per_magnetic_atom": 13.3}]}, "structure": {"cell": {"a": 7.352, "b": 11.32, "c": 4.402}, "sites": [["Sc", "2a", 0, 0, 0], ["Sc", "4g", 0.1571, 0.2833, 0], ["Sc", "4h", 0.1913, 0.5668, 0.5], ["Au", "2c", 0, 0.5, 0], ["Sb", "4h", 0.0687, 0.8279, 0.5]], "relaxed_in": "r²SCAN", "starting_structure": "a calculated one from the Alexandria database"}, "ground_state": {"method": "r²SCAN", "program": "dft", "energy_above_hull_meV_per_atom": 71}, "notes_on_the_results": {"notes": ["By their coarse meshes of k-points, the list's energies can be several meV off.", "The magnetic order is undecided, since the lowest states are too close to rank with confidence. One of them has opposed spins and no net moment, and the values are for another.", "This is the lowest state found from nine collinear starts. The list's distances and energies, per magnetic atom, are from rougher runs with fewer k-points, on the structure relaxed from parallel spins. With the two compared states relaxed and with the full k-points, the best other state (spins opposed in all of the Sc3–Sc3 pairs at 3.19 Å, none of Sc1–Sc1 at 4.40 Å, half of Sc1–Sc3 at 5.56 Å and half of Sc1–Sc1 at 6.75 Å) lies 2.3 meV per magnetic atom higher. Most of the moment lies outside the spheres of the atoms that count as magnetic, so these energies aren't couplings between those atoms' spins. The best other state turns over less often than the simplest orders do, as with two layers up and two down, or unevenly, as with one spin in four. Against parallel spins, the lowest of the simplest lies at +26 meV per magnetic atom in the rougher runs. The list leaves out further states, from +24 up. The atoms that count as magnetic here are 1/5 of the Sc."]}}